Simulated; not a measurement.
{"formula": "CrS6F2", "space_group": "C2/m", "property": "refractive index and optical absorption", "method": {"name": "r²SCAN+rVV10 by independent particles, moved to HSE06's gap, without excitons, local fields, phonons or spin–orbit coupling", "program": "dft", "known_error": "We have no test on magnets, and in our tests on 54 other crystals with direct gaps over 1.2 eV, it missed the refractive index measured below the gap by 3% on average."}, "notes": ["The onsets share the error of HSE06's gap. In our tests on 44 magnetic insulators of 3d metals, HSE06 missed the measured gap, mostly an edge of absorption, by 0.7 eV on average, and was usually too wide.", "The remaining notes are on the crystal's structure and ground state.", "Without a U, the gap in r²SCAN+rVV10 of a compound with moments on an open d shell can be several times too narrow.", "r²SCAN+rVV10 can choose the wrong magnetic order, or give one to a crystal that really has none."], "caution": "Some of these results are doubtful; see the notes after them.", "values": {"refractive_index_at_long_wavelengths": 2.3, "electronic_permittivity": 5.29, "refractive_index_at_589_nm": 2.51, "refractive_index_at_589_nm_by_polarisation": {"nearly perpendicular to the ab plane": 2.13, "along b": 2.46, "at 3° from a": 2.89}, "birefringence_at_long_wavelengths": 0.542, "birefringence_at_589_nm": 0.76, "abbe_number": null, "onset_of_direct_absorption_at_1_per_μm_eV": 2.21, "onset_above_band_gap_eV": 0.08, "onset_of_direct_absorption_at_10_per_μm_eV": 2.69, "direct_absorption_at_589_nm_per_μm": 0, "efficiency_of_an_ideal_solar_cell_0.5_μm_thick_by_direct_absorption_percent": 16.6}, "structure": {"cell": {"a": 9.183, "b": 10.55, "c": 3.444, "beta": 87.29}, "sites": [["Cr", "2a", 0, 0, 0], ["S", "4i", 0.2965, 0, 0.8929], ["S", "8j", 0.1022, 0.3439, 0.8658], ["F", "4h", 0, 0.1114, 0.5]], "relaxed_in": "r²SCAN+rVV10", "starting_structure": "a calculated one from the Alexandria database"}, "ground_state": {"method": "r²SCAN+rVV10", "program": "dft", "energy_above_hull_meV_per_atom": 314, "magnetic_order": "antiferromagnetic"}, "notes_on_the_results": {"notes": ["Every transition is moved up by 1.28 eV, which makes the least direct gap 2.16 eV, as in HSE06. The band gap in HSE06 is 2.13 eV, and without phonons nothing is absorbed between the two.", "The transition across r²SCAN+rVV10's least direct gap is weak: its Kane energy 2|p|²/m is 0.03 eV, as a mean over polarisations. No transition at that point up to 3.0 eV higher has a mean Kane energy of 1 eV.", "Some polarisation reaches 1 per μm at 2.17 eV, and at 2.45 eV all of them do, a spread of 0.28 eV. The first polarisation lies at 22° from c and the last at 32° from c, 53° apart.", "Up to 9 eV, the mean ε₂, smoothed, has peaks of 3.5 at 2.9 eV and 6.6 at 7.3 eV.", "The mean index rises by 0.2768 from 656 to 486 nm, for an Abbe number of 5.5, which doesn't count, since the crystal absorbs at or near those wavelengths.", "Sunlight (AM1.5G) offers 11.9 mA/cm² above the band gap of 2.13 eV, of which a film 500 nm thick on a mirror, with no reflection at its front, absorbs 9.9. With only the radiative loss of a perfect absorber with that gap, a film's efficiency would be 16.6%. That is as uncertain as the absorption near the edge.", "The shift exceeds the gap that it corrects, so the strength of the absorption near the edge is uncertain. Where that absorption is strong, the index is uncertain too, even at long wavelengths. In a magnet one shift for all transitions is crude, and those within an ion's own shell, which colour many such crystals, are missing. Local fields would lower the index and the absorption most for light polarised perpendicular to its layers. In our tests on four layered semiconductors, that index less the one within the layers was 0.2 to 0.6 too high, so a large birefringence may be half the real one, and a small one many times too small or of the wrong sign."]}, "run_times": {"this_property": ["HSE06 single point with band energies (18 atoms, 3×3×3 k-mesh, bands at 10 k-points, spin-polarised): 56 s on 16 vCPUs (AMD EPYC).", "r²SCAN+rVV10 single point with independent-particle optics, 2 runs (18 atoms, 120 k-points, spin-polarised): 28 s (1 k-point for the optics, 35 empty bands) and 7.7 min (76 empty bands) on 16 vCPUs (AMD EPYC).", "Together these used 2.4 vCPU-hours."]}}